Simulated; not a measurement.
{"property": "core-level binding energies and their shifts (XPS)", "surface": "bare NiSi(010), in the setting Pnma, whose b is the shortest axis", "species": "CO2 (carbon dioxide), adsorbed whole. 1 of its O is bonded to 1 Si of the surface; its C is bonded to 1 Si of the surface.", "structure_from": "r²SCAN+rVV10 in our DFT code relaxed it, after a search with a learned potential. It's the lowest structure found in which the adsorbate stays whole, and its reactions, which may lead lower, weren't searched for. In that functional it lies at -1.32 eV from the clean slab and the free adsorbate.", "series": ["Core levels after adsorption of oxidants on bare NiSi(010), in the setting Pnma, whose b is the shortest axis, changing the oxidant", "Core levels after adsorption of CO2 on bare silicides and aluminides, changing the compound"], "slab": "The slab was cut from the bulk crystal, with 5 atomic layers. The lowest 2 are held at the bulk's places. Here its cell has 40 Ni, 40 Si, 2 O and C in all, on 1.13 nm², which makes 0.89 of the added species per nm². This five-layer slab takes a (1×2) distortion of up to 0.5 Å, which is calculated and not a measured one, and an adsorbate can change it. The clean face is metastable, as a rearranged form of a slab of 80 atoms lies about 0.1 eV lower in r²SCAN+rVV10.", "definition": "A binding energy is the energy that takes one electron out of that atom's core shell, with the other electrons relaxed and the nuclei held, as in the main line of an X-ray photoelectron spectrum (XPS). It counts from the Fermi level. For a shift from a gas, the clean face's work function is added. A shift is this line less the other, so that a positive one is a higher binding energy. Its initial-state part is the change in the depth of the shell's Kohn–Sham level without a hole, and its final-state part is the rest, which is negative where the hole is better screened. Satellites, multiplets and vibrations are left out.", "method": "Plane-wave PAW DFT in VASP 6.6.1, in r²SCAN, RPBE and PBEsol, all on that one structure, with a cutoff of 450 eV, real-space projectors, Gaussian smearing of 0.15 eV, a shifted 3×3 mesh, and the Coulomb kernel cut off across the vacuum. The PAW files are Ni, Si_GW, O and C. Each energy is the difference of two self-consistent total energies, with and without the hole (ΔSCF). The hole is spherical and has no spin, and the rest of the core is frozen. The runs have no spin. The electron goes to the Fermi level. Our own classical correction, for a charge and its mirror image with the calculated dipole, takes out the repulsion of the hole's periodic images. Charges are Bader's, from critic2, and count the hole's own. They're only a rough guide to a shift, since a hole makes its atom's basin swell, and the border between two atoms of one element moves easily. So a species' gain of Bader electrons overstates what the hole draws from the slab, most of all where its atom is bonded to the surface. A bond here is a distance within about 0.4 Å of the sum of two covalent radii.", "scale": "The calculation gives only differences, so each functional is made to match one measured line of each element, which no shift depends on: O 1s at 539.9 eV in H2O gas (as given by Ozaki et al., 2016); C 1s at 290.84 eV in CH4 gas (as given by Wang and Chong, 2025); Si 2p3/2 at 107.1 eV in SiH4 gas (our estimate from the 107.3 eV that Ozaki et al., 2016 give for Si 2p, which we take for the doublet's centre); Ni 2p3/2 at 852.8 eV from the Fermi level in NiAl (as given by Hsu et al., 1988).", "known_errors": "Our lab check was on faces of metals, clean and with atoms or small molecules. r²SCAN missed 19 measured shifts of the substrate's own top atoms by 0.07 eV on average, or 20% of their mean size (RPBE by 0.06 eV and PBEsol by 0.06 eV), and by 0.1 at most, and had the right sign in 15 of the 15 of 0.2 eV or more. It missed 34 binding energies by 0.20 eV on average, or 0.05% (RPBE by 0.26 eV and PBEsol by 0.27 eV), and by 0.7 at most. In a change of those from one species or surface to another it missed by 0.29 eV, or 23% of the changes' mean size. That met our own marks. It had no case like this one, with such a species on this sort of substrate, so these values' errors may be larger. The scale of Ni is set in a metallic crystal, and carries over to other materials less well. On such scales r²SCAN's binding energies of gases were off from measurements by -0.1 to +0.1 eV for Sn, -1.2 to -0.3 eV for Ti, -1.1 to -0.3 eV for Cr, +0.3 to +0.4 eV for Fe and +0.2 to +0.9 eV for Co (at most 0.3%), and no other element was tested. A distance between such a line and another element's has that error too, and shifts between like compounds should be surer. On the molecules by which we chose the PAW files, r²SCAN's shifts differed on average from those of all-electron PySCF, whose whole core relaxes, by 0.03 eV for O (2%; 8 molecules; 0.05 eV in the final-state part alone), 0.05 eV for C (1%; 10 molecules; 0.03 eV in the final-state part alone), 0.18 eV for Si (7%; 6 molecules; 0.11 eV in the final-state part alone) and 0.08 eV for Ni (8%; 3 molecules; 0.23 eV in the final-state part alone). In tests on Al, Cu or Ru, a line moved by 0.02 eV on average and 0.07 at most with the holes twice as far apart, at the same coverage (6 holes, in PBEsol); by 0.01 eV on average and 0.02 at most with a finer k-mesh (6 holes, in PBEsol); by 0.04 eV on average and 0.14 at most with a cutoff of 600 eV and exact projectors (6 holes, in r²SCAN). At the top of a tall species the holes' distance moved one by 0.11 eV. No thicker slab of a metal was tested. No shift of a surface species from a free molecule was checked against measurements, and such a one also has the error of the face's vacuum level. The lines are for this coverage, and include the field of the species in the other cells. In three PBEsol tests outside metals, a quarter of the coverage moved a line by 0.14 to 0.37 eV, or 14 to 27% of the species' change to the vacuum level. A line also depends on its structure: bonds 0.02 Å shorter moved one molecule's Hf 4f by 0.22 eV.", "substrate": {"about": "Its own lines are of a hole in a supercell of 96 atoms of the bulk crystal, at the slab's calculated lattice. The scales' crystals have lattices of their own, so even a pure metal's line can differ a little from the one that sets its scale.", "binding_energy_eV": {"Ni 2p3/2": {"r²SCAN": 853.74, "RPBE": 853.68, "PBEsol": 853.66}, "Si 2p3/2": {"r²SCAN": 99.57, "RPBE": 99.68, "PBEsol": 99.77}}, "clean_face's_work_function_eV": {"r²SCAN": 4.72, "RPBE": 4.54, "PBEsol": 4.73}, "work_function_with_the_species_in_r²SCAN_eV": 5.41}, "lines": [{"line": "O 1s", "atom": "O1", "which_is": "O in CO2, bonded to C, and to Si of the surface", "atoms_like_it_with_itself": 1, "bond_lengths_ang": {"C": [1.39], "surface Si": [1.68]}, "height_over_the_clean_face's_outermost_heavy_atom_ang": 1.5, "binding_energy_eV": {"r²SCAN": 531.36, "RPBE": 531.33, "PBEsol": 531.48}, "shifts": [{"from": "free CO2's O bonded to C", "eV": {"r²SCAN": -5.37, "RPBE": -5.39, "PBEsol": -5.21}, "initial-state_part_in_r²SCAN_eV": -1.16, "final-state_part_in_r²SCAN_eV": -4.21}], "in_r²SCAN": {"bader_charge_without_and_with_the_hole_e": [-1.36, -0.83], "species'_gain_of_bader_electrons_with_the_hole": 0.5, "correction_for_the_hole's_images_already_included_eV": -0.01}}, {"line": "C 1s", "atom": "C2", "which_is": "C in CO2, bonded to 2 O, and to Si of the surface", "atoms_like_it_with_itself": 1, "bond_lengths_ang": {"O": [1.19, 1.39], "surface Si": [1.97]}, "height_over_the_clean_face's_outermost_heavy_atom_ang": 1.7, "binding_energy_eV": {"r²SCAN": 286.58, "RPBE": 286.41, "PBEsol": 286.57}, "shifts": [{"from": "free CO2's C bonded to 2 O", "eV": {"r²SCAN": -6.33, "RPBE": -6.22, "PBEsol": -6.07}, "initial-state_part_in_r²SCAN_eV": -1.45, "final-state_part_in_r²SCAN_eV": -4.88}], "in_r²SCAN": {"bader_charge_without_and_with_the_hole_e": [1.03, 0.19], "species'_gain_of_bader_electrons_with_the_hole": 0.8, "correction_for_the_hole's_images_already_included_eV": -0.01}}, {"line": "O 1s", "atom": "O3", "which_is": "O in CO2, bonded to C", "atoms_like_it_with_itself": 1, "bond_lengths_ang": {"C": [1.19]}, "height_over_the_clean_face's_outermost_heavy_atom_ang": 2.7, "binding_energy_eV": {"r²SCAN": 530.58, "RPBE": 530.58, "PBEsol": 530.66}, "shifts": [{"from": "free CO2's O bonded to C", "eV": {"r²SCAN": -6.14, "RPBE": -6.14, "PBEsol": -6.03}, "initial-state_part_in_r²SCAN_eV": -2.12, "final-state_part_in_r²SCAN_eV": -4.02}], "in_r²SCAN": {"bader_charge_without_and_with_the_hole_e": [-1.15, -0.72], "species'_gain_of_bader_electrons_with_the_hole": 0.68, "correction_for_the_hole's_images_already_included_eV": -0.03}}, {"line": "Si 2p3/2", "atom": "Si4", "which_is": "surface Si bonded to 4 Ni and Si, and to O of the species", "atoms_like_it_with_itself": 1, "bond_lengths_ang": {"Ni": [2.29, 2.41, 2.42, 2.44], "Si": [2.46], "species O": [1.68]}, "height_over_the_clean_face's_outermost_heavy_atom_ang": 0.1, "binding_energy_eV": {"r²SCAN": 99.91, "RPBE": 99.96, "PBEsol": 100.06}, "shifts": [{"from": "the substrate's own line", "eV": {"r²SCAN": 0.34, "RPBE": 0.28, "PBEsol": 0.29}, "initial-state_part_in_r²SCAN_eV": 0.12, "final-state_part_in_r²SCAN_eV": 0.22}], "in_r²SCAN": {"bader_charge_without_and_with_the_hole_e": [1.01, 0.35], "correction_for_the_hole's_images_already_included_eV": 0.0}}, {"line": "Si 2p3/2", "atom": "Si5", "which_is": "surface Si bonded to 4 Ni and Si, and to C of the species", "atoms_like_it_with_itself": 1, "bond_lengths_ang": {"Ni": [2.26, 2.35, 2.41, 2.44], "Si": [2.54], "species C": [1.97]}, "height_over_the_clean_face's_outermost_heavy_atom_ang": 0.1, "binding_energy_eV": {"r²SCAN": 99.21, "RPBE": 99.3, "PBEsol": 99.41}, "shifts": [{"from": "the substrate's own line", "eV": {"r²SCAN": -0.36, "RPBE": -0.38, "PBEsol": -0.35}, "initial-state_part_in_r²SCAN_eV": -0.35, "final-state_part_in_r²SCAN_eV": -0.01}], "in_r²SCAN": {"bader_charge_without_and_with_the_hole_e": [0.85, -0.03], "correction_for_the_hole's_images_already_included_eV": 0.0}}], "agreement_of_the_functionals": {"shifts_whose_sign_they_agree_on": 5, "shifts_whose_sign_they_disagree_on": 0, "their_mean_span": "0.13 eV, or 3% of the shifts' mean size"}, "clean_face's_top_atoms'_binding_energies_in_r²SCAN_eV": ["Si bonded to 4 Ni and Si, 0.0 Å deep: 98.99", "Si bonded to 5 Ni, 0.0 Å deep: 99.49", "Si bonded to 6 Ni and Si, 1.7 Å deep: 99.35"], "structure": {"about": "In Å, with z along the outward normal. The atoms with lines are numbered, and the rest of the species and the slab's nearest atoms follow.", "cell_ang": [[10.179, 0.0, 0.0], [0.0, 11.095, 0.0], [0.0, 0.0, 20.0]], "atoms": ["O1 0.00 0.00 0.00", "C2 1.14 -0.77 0.16", "O3 1.71 -0.80 1.21", "Si4 -0.69 0.64 -1.40", "Si5 1.59 -1.81 -1.45", "Ni 0.00 -3.41 -1.55", "Ni -2.43 2.12 -1.54", "Ni 0.15 -0.88 -3.07", "Ni -2.36 -0.29 -2.86", "Ni 2.67 -0.26 -2.95", "Ni 0.06 2.95 -1.64", "Ni 2.56 -4.03 -1.63", "Si 1.04 1.34 -3.00", "Si 3.56 -2.44 -2.93", "Si 1.02 -4.35 -3.23", "Si -1.52 3.20 -3.22", "Si 1.78 -1.41 -4.75", "Si -0.80 0.28 -4.77", "Si -1.44 -2.49 -3.00"]}, "run_times": ["the ground state of a slab in VASP, in PBEsol and then RPBE and then r²SCAN (83 atoms): 1,756 s on 16 vCPUs (Intel Xeon).", "a core hole of a slab in VASP, in PBEsol and then RPBE and then r²SCAN, 5 runs (83 atoms): 1,056 to 1,520 s each on 16 vCPUs (AMD EPYC, Intel Xeon)."]}